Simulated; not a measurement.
{"formula": "RbNa2NpO5", "space_group": "Immm", "property": "spin–orbit splittings at the band edges", "method": {"name": "r²SCAN with spin–orbit coupling", "program": "dft", "known_error": "In our tests on 11 semiconductors with no atom heavier than tellurium, r²SCAN's split-off energies were typically 5% under the measured ones (in Carrier and Wei, arXiv:cond-mat/0403409), while its gaps are usually too narrow, and its spin splittings have had only one test against measurement (Sakano et al., arXiv:1205.3005)."}, "notes": ["The bands, and so the gap, were made self-consistent with spin–orbit coupling, with no atom moved.", "The crystal has an inversion, which with time reversal keeps every level twofold, so no band's spins are split.", "Coordinates of k are in the reciprocal axes of the conventional cell.", "The remaining notes are on the crystal's structure and ground state.", "Where empty 5f levels set the gap, that in r²SCAN can be far narrower than a hybrid functional's, and we haven't tested it against measurement.", "With spin–orbit coupling a gap in r²SCAN is usually too narrow, so it needn't be nearer the real one than the gap without."], "caution": "Some of these results are doubtful; see the notes after them.", "values": {"r²SCAN_gap_without_the_coupling_eV": 1.32, "r²SCAN_gap_with_the_coupling_eV": 0.95, "valence_top_at": "Γ", "conduction_bottom_at": "zone-boundary point k = (0.5, 0, 0.5)", "valence_spin_splitting_meV": 0, "valence_spin_splitting_coefficient_α_eV_Å": 0, "conduction_spin_splitting_meV": 0, "conduction_spin_splitting_coefficient_α_eV_Å": 0}, "structure": {"cell": {"a": 4.369, "b": 6.09, "c": 10.736}, "sites": [["Rb", "2a", 0, 0, 0], ["Na", "4j", 0.5, 0, 0.275], ["Np", "2c", 0.5, 0.5, 0], ["O", "2d", 0.5, 0, 0.5], ["O", "8l", 0, 0.2206, 0.3705]], "relaxed_in": "r²SCAN", "starting_structure": "a calculated one from the Alexandria database"}, "ground_state": {"method": "r²SCAN", "program": "dft", "energy_above_hull_meV_per_atom": 35, "magnetic_order": "none"}, "notes_on_the_results": {"notes": ["Without the coupling, the valence edge at Γ has three levels within 520 meV. With it, the second pair of levels there lies 270 meV lower than the first, and the third 830 meV lower. The closest fit to one threefold level has a split-off energy of 588 meV. That doesn't count as a value, since levels so far apart may be unrelated, and fit by chance.", "Without the coupling, the conduction edge isn't a threefold level that lies clear of the other bands, so it gets no split-off energy."]}, "run_times": {"this_property": ["r²SCAN+SOC single point with band energies (9 atoms, 72 k-points, with a search for the band edges over many further k-points): 25 s on 16 vCPUs (AMD EPYC)."]}}